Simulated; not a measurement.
{"formula": "NbRh4Ga5", "space_group": "P4/mmm", "property": "Bader charges", "method": {"name": "r²SCAN, with Bader's analysis of the density", "program": "our DFT code", "known_error": "In our tests on over 100 crystals, our DFT code's and VASP's mean charges of an element differed by 0.01 e in the median, and by about 0.3 e at most, in perchlorates, where our DFT code's match a calculation with all the electrons."}, "notes": ["Sites are numbered by element in the order of the structure's list, and are given only where an element's atoms differ by 0.05 e or more.", "A Bader charge is not an oxidation state: in a salt it's usually smaller, and in an alloy it also counts how the atoms share the space.", "Our own script averages the atoms' charges, and gives any maximum of the density on a bond between two like atoms of a non-metal or metalloid to those atoms.", "Electrons between the atoms, as in an electride, count as an atom's unless the density has a maximum there."], "values": {"mean_charges_e": {"Nb": 0.63, "Rh": -0.69, "Ga": 0.43}, "charges_of_unlike_sites_e": {"Rh1": -0.72, "Rh2": -0.67, "Ga1": 0.67, "Ga2": 0.06, "Ga3": 0.67}, "mean_basin_volumes_Å3": {"Nb": 16.1, "Rh": 16.4, "Ga": 11.9}}, "structure": {"cell": {"a": 2.986, "c": 15.813}, "sites": [["Nb", "1a", 0, 0, 0], ["Rh", "2g", 0, 0, 0.2137], ["Rh", "2g", 0, 0, 0.4048], ["Ga", "1d", 0.5, 0.5, 0.5], ["Ga", "2h", 0.5, 0.5, 0.1179], ["Ga", "2h", 0.5, 0.5, 0.3081]], "relaxed_in": "r²SCAN", "starting_structure": "a calculated one from the Alexandria database"}, "ground_state": {"method": "r²SCAN", "program": "our DFT code", "energy_above_hull_meV_per_atom": 25, "magnetic_order": "none"}, "run_times": {"this_property": ["Our DFT code, r²SCAN single point with Bader charges (10 atoms, 676 k-points): 36 s on 4 vCPUs (AMD EPYC)."]}}